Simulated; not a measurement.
{"formula": "AuInSb", "space_group": "P3m1", "property": "Mössbauer parameters", "of": {"nucleus": "197Au"}, "method": {"name": "r²SCAN+rVV10", "program": "dft", "known_error": "Those of linear gold(I) were 11 to 38% too small, and those of square-planar gold(III) up to 1.9 mm/s off, most of all where the measured one is near zero."}, "notes": ["Spin–orbit coupling is left out, which can move the gradients at and beside Au, In and Sb. In our tests it moved some heavy elements' by next to nothing, and Bi's in Bi₂Se₃ by over half.", "The line was fitted to shifts from −1.47 to +2.45 mm/s, so one outside that range may be further off."], "caution": "The crystal's structure or ground state is in some doubt; see the notes after the results.", "structure": {"cell": {"a": 4.078, "c": 5.049}, "sites": [["Au", "1a", 0, 0, 0], ["In", "1b", "1/3", "2/3", 0.3013], ["Sb", "1c", "2/3", "1/3", 0.7083]], "relaxed_in": "r²SCAN+rVV10", "starting_structure": "a calculated one from the Alexandria database"}, "values": {"sites": {"Au": {"isomer_shift_mm_per_s": null, "quadrupole_splitting_mm_per_s": 0.11, "Vzz_1e21_V_per_m2": 1.06, "asymmetry": 0, "Vzz_axis": "along c"}}}, "ground_state": {"method": "r²SCAN+rVV10", "program": "dft", "energy_above_hull_meV_per_atom": 104, "magnetic_order": "none"}, "notes_on_the_results": {"notes": ["The parameters are for atoms at rest. Velocities are for the γ ray of 77.3 keV. The splitting has the sign of eQVzz, for the ground level's tabulated quadrupole moment Q of +547 mb (Stone, IAEA, INDC(NDS)-0833, 2021).", "At Au the isomer shift comes out as +4.27 mm/s.", "At Au, a coarser mesh of k-points changes the quadrupole splitting by 0.01 mm/s.", "By Löwdin's projections in the DFT code, Au's d orbitals hold 9.61 electrons, and dxy + dx²−y² − (dxz + dyz)/2 − dz² is −0.02, with z along the axis of Vzz. These counts move charge from anions to cations, so they compare only between sites with like neighbours, and to about 0.03 electron. A positive imbalance makes Vzz more positive, but uneven p orbitals, which aren't counted, often outweigh it.", "The isomer shift is against a source in Pt, from the density at the nucleus by a straight line that is fitted to the measured shifts of 12 sites. It misses those by nearly a fifth of their range, so the shift isn't given as a value.", "The remaining notes are on the crystal's structure and ground state.", "Another structure of this formula, one built by analogy with a form of AuTlSb, in space group Pna2_1, lies 65 meV per atom below the crystal."]}, "run_times": {"this_property": ["r²SCAN+rVV10 single point with electric field gradients (3 atoms, 13,122 k-points): 2.9 min on 4 vCPUs (Intel Xeon).", "r²SCAN+rVV10 single point with electric field gradients on a coarser k-mesh as a check (3 atoms, 6,174 k-points): 35 s on 4 vCPUs (Intel Xeon).", "r²SCAN+rVV10 single point (3 atoms, 3,584 k-points): 64 s on 4 vCPUs (Intel Xeon).", "Together these used 18 vCPU-minutes."]}}